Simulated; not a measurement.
{"formula": "CaRhIn4", "space_group": "Pmma", "property": "Seebeck coefficient against doping and temperature", "of": {"carriers": "electrons"}, "method": {"name": "Boltzmann equation at a constant relaxation time, on r²SCAN's bands with spin–orbit coupling", "program": "The DFT code and BoltzTraP2 26.3.1", "known_error": "In our tests on six undoped semimetals at 300 K, it had the wrong sign in four, and missed the measured coefficients by 9 to 177 μV/K. In later tests with the DFT code on ScAs and WSi₂, whose bands overlap by over 1 eV, it had the right signs, and missed their small coefficients by up to 7 μV/K. Our only test on a doped crystal whose bands overlap by over 0.1 eV in r²SCAN was Cu₃SbSe₄, which is really a semiconductor, and there it missed measured coefficients by up to 340 μV/K. Our checks add no k-points between the lines that a note describes, so a value can occasionally be off by several times what they show, above all where many bands cross near an edge, as in a supercell."}, "notes": ["Each mass is that of one parabolic band with as many electrons and the same conductivity or Seebeck coefficient. Those are of the electrons alone, and count the undoped crystal's own among them. The Seebeck mass is null where no such band was found.", "The values without an axis are for grains of all orientations side by side.", "While one sign of carrier conducts, the coefficient depends on how the relaxation time changes with energy, and not on its length. The second set of values has scattering in proportion to the density of states, which in doped crystals missed measurements by more, nearly always falling short, and sometimes had the wrong sign. Among undoped semimetals it had the measured sign in CoSi, NbP, NbAs, TaAs and ScAs, but on r²SCAN's bands not in Fe₂VAl.", "Doping only moves the Fermi level in the static crystal's bands, which is crude at 10²¹ per cm³. Phonon drag and polarons are left out, and whether the crystal can be so doped or so heated isn't calculated."], "caution": "Some of these results are doubtful; see the notes after them.", "values": {"net_doping_per_cm3": [1e+18, 1e+19, 1e+20, 1e+21], "seebeck_coefficient_microvolt_per_K": {"300 K": [1, 1, 2, 3], "600 K": [3, 3, 4, 6], "900 K": [6, 6, 6, 7]}, "seebeck_coefficient_with_scattering_by_density_of_states_microvolt_per_K": {"300 K": [-8, -8, -7, -3], "600 K": [-15, -15, -14, -7], "900 K": [-21, -21, -20, -10]}, "seebeck_coefficient_by_axis_microvolt_per_K": {"a": {"300 K": [2, 2, 1, 1], "600 K": [7, 7, 6, 1], "900 K": [12, 11, 10, 0]}, "b": {"300 K": [2, 2, 2, 4], "600 K": [3, 3, 3, 8], "900 K": [5, 5, 5, 10]}, "c": {"300 K": [1, 1, 1, 3], "600 K": [1, 1, 2, 5], "900 K": [2, 2, 2, 7]}}, "conductivity_over_relaxation_time_1e18_per_ohm_m_s": {"300 K": [260, 260, 260, 250], "600 K": [260, 260, 260, 250], "900 K": [260, 260, 260, 250]}, "conductivity_over_relaxation_time_by_axis_1e18_per_ohm_m_s": {"a": {"300 K": [170, 170, 170, 170], "600 K": [180, 180, 180, 170], "900 K": [180, 180, 180, 180]}, "b": {"300 K": [400, 400, 400, 380], "600 K": [390, 390, 390, 370], "900 K": [390, 390, 390, 370]}, "c": {"300 K": [220, 220, 220, 210], "600 K": [220, 220, 220, 210], "900 K": [210, 210, 210, 210]}}, "undoped_seebeck_coefficient_microvolt_per_K": {"300 K": 1, "600 K": 3, "900 K": 6}, "undoped_seebeck_coefficient_with_scattering_by_density_of_states_microvolt_per_K": {"300 K": -8, "600 K": -15, "900 K": -21}, "undoped_seebeck_coefficient_by_axis_microvolt_per_K": {"a": {"300 K": 2, "600 K": 7, "900 K": 12}, "b": {"300 K": 2, "600 K": 3, "900 K": 5}, "c": {"300 K": 1, "600 K": 1, "900 K": 2}}, "undoped_conductivity_over_relaxation_time_1e18_per_ohm_m_s": {"300 K": 260, "600 K": 260, "900 K": 260}, "undoped_conductivity_over_relaxation_time_by_axis_1e18_per_ohm_m_s": {"a": {"300 K": 170, "600 K": 180, "900 K": 180}, "b": {"300 K": 400, "600 K": 390, "900 K": 390}, "c": {"300 K": 220, "600 K": 220, "900 K": 210}}, "undoped_carriers_of_each_sign_per_cm3": {"300 K": 3.5e+21, "600 K": 3.5e+21, "900 K": 3.5e+21}, "fermi_level_above_the_conduction_band_bottom_eV": {"300 K": [1.15, 1.15, 1.16, 1.27], "600 K": [1.15, 1.15, 1.16, 1.27], "900 K": [1.16, 1.16, 1.17, 1.28]}, "conductivity_mass_in_electron_masses": {"300 K": [0.96, 0.97, 0.98, 1.1], "600 K": [0.98, 0.98, 0.99, 1.1], "900 K": [1.0, 1.0, 1.0, 1.1]}, "seebeck_mass_in_electron_masses": {"300 K": [null, null, null, null], "600 K": [null, null, null, null], "900 K": [null, null, null, null]}, "overlap_of_these_bands_eV": 2.9}, "structure": {"cell": {"a": 8.681, "b": 4.263, "c": 7.468}, "sites": [["Ca", "2e", 0.25, 0, 0.3992], ["Rh", "2e", 0.25, 0, 0.8073], ["In", "2a", 0, 0, 0], ["In", "2f", 0.25, 0.5, 0.0655], ["In", "4j", 0.0654, 0.5, 0.6863]], "relaxed_in": "r²SCAN", "starting_structure": "a calculated one from the Materials Project"}, "ground_state": {"method": "r²SCAN", "program": "dft", "energy_above_hull_meV_per_atom": 0, "magnetic_order": "none"}, "notes_on_the_results": {"notes": ["The undoped crystal's own electrons and holes change the coefficient by 10 μV/K or more up to 10²¹ per cm³ at 300 K, up to 10²¹ at 600 K and up to 10²¹ at 900 K, and the second set's often at heavier doping and lower temperature too. Those values, of which some even have their sign reversed, hang on the overlap, and on giving electrons and holes the same relaxation time. HSE06 gives these bands no gap.", "The bands have an overlap of 2.90 eV, against an overlap of 2.94 eV without spin–orbit coupling. A narrow gap or an overlap can change much with the method, and these results with it.", "Within 0.3 eV of their bottom, the conduction bands have minima at the zone-boundary point k = (0, 0.5, 0) (one valley), at the zone-boundary point k = (0.5, 0.5, 0) (one valley, 0.04 eV higher) and at the zone-boundary point k = (0.5, 0.5, 0.5) (one valley, 0.28 eV higher). Here k is in the reciprocal axes of the conventional cell. Valleys with a barrier of under 15 meV between them count as one. Where two bands cross, the interpolation can make the crossing look like a valley.", "The sums count the calculated bands' states within 1.2 eV of the band edges, with BoltzTraP2's limit on the Fermi function's argument (fd._FD_XMAX) set to 60. For the second set, our script finds the mean squared velocity at each energy in bins of 0.005 meV, on up to eight randomly shifted k-meshes.", "BoltzTraP2 interpolated the bands from 2,754 k-points that symmetry leaves distinct, and misses further points in and around the overlap by about 1 meV. The crystal's lattice planes lie up to 8.7 Å apart, so each k-point near a band edge was put on a line of 12 across the zone, at right angles to those planes. As a check, the sums were repeated with lines of half as many, and with a Fourier series that is smoother from one line to the next, and on a coarser mesh of the interpolated bands, each time with other random shifts. That changes the given tables of Seebeck coefficients and conductivities by 4% or less, with a coefficient's size taken as at least 86 μV/K and at most 500. Any that it changes by over 5%, or doesn't give, is null, as is an axis's coefficient wherever its conductivity is. So is any mass or power factor that rests on one, or itself changes by over 10%, or whose best doping isn't settled.", "If the real crystal has a gap, even HSE06 may leave it too narrow or closed, since the structure was relaxed without one, which can move the bonds that set it.", "The undoped values hang on the overlap, and the coefficient above all on the assumption that electrons and holes have the same relaxation time. At 300, 600 and 900 K the two sets disagree even in its sign, so the bands alone don't settle it.", "No doping that was calculated gives the coefficient the carriers' own sign, so they have no power factor."]}, "run_times": {"this_property": ["r²SCAN+SOC single point with band energies, 15 runs (12 atoms, 200 k-points): from 44 s (bands at 36 k-points) to 5.7 min (bands at 225 k-points) on 16 vCPUs, summing to 42 min.", "BoltzTraP2, band interpolation and Boltzmann transport, 4 runs (12 atoms, 19 bands): from 50 s to 2.0 min (both of those: 2,754 irreducible k-points) on 4 vCPUs (AMD EPYC), summing to 5.5 min.", "BoltzTraP2, band interpolation and search for valleys (12 atoms, 19 bands, 729 irreducible k-points): 12 s on 4 vCPUs (AMD EPYC).", "Together these used 11 vCPU-hours."]}}